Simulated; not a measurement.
{"formula": "Ba2Zr7O16", "space_group": "R-3", "property": "point defect", "of": {"defect": "Nb on Zr's site", "site": ["Zr", "3a", 0, 0, 0]}, "method": {"name": "r²SCAN supercell at one k-point, searched from several starting structures in PBEsol, relaxed in VASP, given its energies by single points in our DFT code, corrected for its size, and set against HSE06's band edges", "program": "VASP 6.6.1 for the supercells' structures, with our DFT code for their energies, our DFT code for the band edges and the permittivity, and pydefect 0.10.1 for the correction", "known_error": "Twenty donors' levels were 0.15 eV from measured ones on average, but the seven deeper than 0.1 eV were 0.4 off and the worst 1.4; formation energies were 0.5 eV off for Schottky and Frenkel pairs, nearly all in halides, and a like calculation of neutral oxygen vacancies was 0.8 eV off. All those tests but the oxygen vacancies' had VASP's energies for the supercells, and not our DFT code's. The cells weren't relaxed again in our DFT code, which would usually change the energies only slightly. A capture's relaxation and emission peak are more sensitive to that."}, "notes": ["The remaining notes are on the crystal's structure and ground state.", "The gap in r²SCAN is typically 20 to 30% too narrow, by our tests."], "caution": "Some of these results are doubtful; see the notes after them.", "structure": {"cell": {"a": 6.479, "c": 27.197}, "sites": [["Ba", "6c", 0, 0, 0.3337], ["Zr", "3a", 0, 0, 0], ["Zr", "18f", 0.0021, 0.3689, 0.8837], ["O", "6c", 0, 0, 0.2342], ["O", "6c", 0, 0, 0.4315], ["O", "18f", 0.0054, 0.2693, 0.9551], ["O", "18f", 0.0132, 0.2889, 0.1374]], "relaxed_in": "r²SCAN", "starting_structure": "a calculated one from the Materials Project"}, "values": {"host_band_gap_eV": 5.42, "stable_charges": [1, 0, -1, -2], "transition_levels": [{"charges": "+1/0", "above_valence_band_eV": 4.43, "below_conduction_band_eV": 0.99}, {"charges": "0/-1", "above_valence_band_eV": 4.81, "below_conduction_band_eV": 0.62}, {"charges": "-1/-2", "above_valence_band_eV": 5.13, "below_conduction_band_eV": 0.29}], "formation_energy_with_fermi_level_at_valence_band_top_eV": {"+1": -3.73, "0": 0.7, "-1": 5.51, "-2": 10.64}, "formation_energy_with_fermi_level_in_mid_gap_eV": -1.02, "growth_for_these_energies": {"favours_the_defect": "most", "chemical_potentials_from_elements_at_0_K_eV": {"Nb": -0.72, "Zr": -3.12}, "in_equilibrium_with": ["the phases into which the crystal would decompose, in its place", "solid BaZrO₃ from the Materials Project", "solid BaNbO₃ from the Materials Project"]}, "unpaired_electrons": {"+1": 0, "0": 1, "-1": 2, "-2": 3}, "capture_of_a_carrier": {"charge_before": 0, "captures": "hole", "zero_phonon_line_eV": 4.43, "relaxation_energy_eV": 0.67, "mean_phonon_energy_meV": 86, "huang_rhys_factor": 7.8, "classical_barrier_to_nonradiative_capture_eV": 5.31, "emission_peak_if_radiative_eV": 3.76, "emission_width_at_300_K_eV": 0.58}}, "ground_state": {"method": "r²SCAN", "program": "our DFT code", "energy_above_hull_meV_per_atom": 34, "magnetic_order": "none"}, "notes_on_the_results": {"notes": ["Charges from +1 to −3 were calculated, in a supercell of 75 atoms whose images lie 9.8 Å apart. There, at one mean-value k-point, away from Γ, VASP relaxed 16 defect structures with PBEsol, and then, with r²SCAN, the best at each charge that the defect held. A relaxation stops, often at its first step in the second functional, once it is predicted to gain under 4 meV more in the first or 8 meV in the second, and that gain is counted. One that runs out of steps may have up to 50 meV left. The size correction (after Kumagai and Oba) uses a static permittivity of 21 to 24 by axis. Of two sites it is on the one that is lowest at a charge of +1, by 0.50 eV in PBEsol. Its other charges were started only there, and on another site its levels may differ.", "Aligned by the mean electrostatic potential, HSE06's valence-band top lies 0.71 eV below r²SCAN's, and its conduction-band bottom 0.41 eV above r²SCAN's, whose gap is 4.30 eV with the supercell's settings. Unless it is said below, a deep level stays put while those edges move, so its depth changes by that edge's shift.", "The formation energies and levels are from single points in our DFT code with r²SCAN, at the same k-point, on the structures that VASP relaxed: the perfect cell's and the defect's at charges of +1, 0, −1 and −2. The elements' energies are our DFT code's too, as the chemical potentials are. The structures, the spins, the orbitals that decide which states count and the relaxation that follows a capture are VASP's. So are r²SCAN's own gap and band edges above, and the energy by which the perfect crystal traps a carrier, which therefore compares only roughly with the energies here. Any other structure's energy is VASP's, plus the two codes' difference at the nearest of those charges.", "At a charge of +1, it has 6 O at 2.03 Å, where Zr had 6 O at 2.12 Å. At a charge of 0, with one unpaired electron and 75% of the atoms' spin on one Nb, it has 6 O at 2.08 Å, where Zr had 6 O at 2.12 Å. At a charge of −1, with two unpaired electrons and 76% of the atoms' spin on one Nb, it has 6 O at 2.11 to 2.17 Å, where Zr had 6 O at 2.12 Å. At a charge of −2, with three unpaired electrons and 70% of the atoms' spin on one Nb, it has 6 O at 2.18 Å, where Zr had 6 O at 2.12 Å.", "These energies put the crystal 34 meV per atom above its competing phases of other formulas, so it is taken as level with them, which narrows the chemical potentials' range or fixes them.", "At a charge of 0 the defect can capture a hole from the valence-band top, which frees 4.43 eV. The atoms then move, by 0.8 amu^½ Å in mass-weighted distance, and give 0.67 eV to phonons, so the emission peaks at 3.76 eV. Of that relaxation, 0.33 eV is the correction for the cell's size, mostly for the ions' polarisation beyond it. The motion and its forces are only those within the cell. By the forces that set off that motion, the phonons' mean energy is 86 meV, and so the Huang–Rhys factor is 7.8. That makes the band 0.56 eV wide at half its height in the cold, and 0.58 eV at 300 K. The two states' parabolas cross 5.3 eV up, which is the classical barrier to capture without light. Any error in HSE06's gap passes into these energies. Stiff modes rule the phonons' mean energy, so the Huang–Rhys factor is a lower bound. This isn't the light of a transition within Nb's own d or f shells, which wasn't calculated. The hole is taken from its band's edge, though by this method it first traps itself in this crystal, by 0.58 eV, which would lower the zero-phonon line by as much. In our tests in GaN, this method's emission peaks were 0.15 to 0.9 eV too low.", "Where Nb has a partly filled d or f shell, its levels are less sure, since r²SCAN misplaces such a shell. That near the conduction-band bottom, and at so high a charge, (−1/−2) may not lie in the gap at all, given the error of the correction for the cell's size.", "O₂ is taken as no richer than at 1000 K and 1 bar, and all else is at 0 K. With the Fermi level less than 3.73 eV above the valence-band top, or less than 0.10 eV below the conduction-band bottom, its energy is below zero, so it would form until it had pushed the Fermi level back.", "The level (−1/−2) lies inside r²SCAN's own conduction band, and would leave the gap if it moved with that edge to HSE06's. By this method, the last electron at a charge of −2 is bound hardly more deeply, if at all, than one that traps itself in the perfect crystal, which gains perhaps 0.23 eV with its self-interaction avoided. So it may belong or pass to the host, and that charge may not be stable. Each charge's spin was chosen at a k-point that splits degenerate levels, and in PBEsol unless another came close there, so a higher one may be the true one. Only the nearest neighbours are listed, so longer bonds may be left out. HSE06 often makes so wide a gap too narrow, by a few tenths of an eV or, in the widest, by over 2 eV, so levels may lie further from one edge or both than is given, and one just inside the true gap may be missed. The edges' error also passes into the formation energies of charged states, and of those with a shallow or localised carrier."]}, "run_times": {"this_property": ["Our DFT code, r²SCAN single point (25 atoms, 32 k-points): 13 s on 4 vCPUs (Intel Xeon Platinum 8259CL).", "Our DFT code, HSE06 single point with band energies (25 atoms, 25 k-points, bands at 4 k-points): 82 s on 16 vCPUs (AMD EPYC).", "Our DFT code, r²SCAN single point with band energies (25 atoms, 81 k-points, bands at 4 k-points): 16 s on 4 vCPUs (AMD EPYC).", "Our DFT code, r²SCAN DFPT Γ-point phonons, permittivity and Born charges with their ground state (25 atoms, 32 k-points, further k-points of its own for the field's response): 55 s on 16 vCPUs (Intel Xeon).", "pydefect, finite-size charge corrections, 20 runs: 2 to 3 s each on 4 vCPUs (AMD EPYC), summing to 48 s.", "Our DFT code, r²SCAN single point, 5 runs (75 atoms, 1 k-point): from 19 s (charged cell) to 87 s (spin-polarised, charged cell) on 4 vCPUs (Intel Xeon), summing to 4.6 min.", "Its runs, timed or not, include those on the perfect crystal, and any on an element, but not those behind its hull of competing phases."]}}